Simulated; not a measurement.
{"formula": "Rb3La2YO6", "space_group": "C2/m", "property": "orbital make-up of the electronic states", "method": {"name": "r²SCAN, with Löwdin's projections of the states", "program": "our DFT code", "known_error": "In our tests on 61 crystals, our DFT code and VASP agreed within 0.05 eV on a centre and 1 point on a share nine times in ten, but another choice of orbitals often changes a share by 10 to 60% of itself, and typically moves a centre by 0.1 eV, or by 0.3 for an early metal's d and 0.7 for a metal's p."}, "notes": ["Our DFT code projects the states on free atoms' orbitals, made orthogonal by Löwdin's method, and our own script averages over energy, so counts and shares are approximate.", "A shell's centre is the mean energy of the middle 80% of its filled states, over all its element's atoms, and its marks are the means around their 10% and 90% points. Its count includes its share of the bonds, so a formally empty shell has one too.", "What a shell has below the lowest energy that is counted, as in the 2s bands of N, O and F, is left out, so its count can be short.", "Energies are from the valence-band top, and states are counted down to −12 eV, or −17 for Rb 4p. A shell may have gaps between its marks, so its centre is a mean and needn't be a level. Weight in a distant band can pull a mark far out, and the centre too.", "The shares of the highest filled and the lowest empty state are means over any states that are degenerate with them. Those within 0.3 eV can differ, since a flatter band nearby can outweigh that state.", "The d shells of La and Y are wide enough to take in part of the neighbours' states, so their weight in the filled states can be too high.", "The f shell of La is empty in the free atom, so its count is mixed in from other states, and its weight in the filled states depends much on the projection.", "These states are calculated without spin–orbit coupling, which would split Rb 4p.", "The remaining notes are on the crystal's structure and ground state.", "The gap in r²SCAN is typically 20 to 30% too narrow, by our tests."], "caution": "Some of these results are doubtful; see the notes after them.", "structure": {"cell": {"a": 6.324, "b": 10.953, "c": 6.862, "beta": 107.87}, "sites": [["Rb", "2a", 0, 0, 0], ["Rb", "4g", 0, 0.3355, 0], ["La", "4h", 0, 0.1668, 0.5], ["Y", "2d", 0, 0.5, 0.5], ["O", "4i", 0.2418, 0, 0.6802], ["O", "8j", 0.2191, 0.3409, 0.6802]], "relaxed_in": "r²SCAN", "starting_structure": "a calculated one from the Alexandria database"}, "values": {"filled_shells": {"Rb 4p": {"electrons_per_atom": 5.9, "centre_eV": -10.09, "lower_mark_eV": -10.6, "upper_mark_eV": -9.8}, "La 5d": {"electrons_per_atom": 1.2, "centre_eV": -1.5, "lower_mark_eV": -2.3, "upper_mark_eV": -0.7}, "La 4f": {"electrons_per_atom": 0.2, "centre_eV": -0.61, "lower_mark_eV": -1.6, "upper_mark_eV": -0.2}, "Y 4d": {"electrons_per_atom": 1.2, "centre_eV": -1.39, "lower_mark_eV": -1.9, "upper_mark_eV": -0.5}, "O 2p": {"electrons_per_atom": 5.0, "centre_eV": -0.96, "lower_mark_eV": -1.8, "upper_mark_eV": -0.2}}, "shares_within_0.3_eV_of_the_valence_band_top_percent": {"O 2p": 90, "La 4f": 2, "La 5d": 2, "the rest": 6}, "shares_within_0.3_eV_of_the_conduction_band_bottom_percent": {"La 5d": 44, "Y 4d": 11, "O 2p": 5, "La 4f": 1, "the rest": 40}, "shares_of_the_highest_filled_state_percent": {"O 2p": 92, "La 4f": 2, "the rest": 6}, "shares_of_the_lowest_empty_state_percent": {"La 5d": 44, "Y 4d": 12, "O 2p": 5, "the rest": 40}}, "ground_state": {"method": "r²SCAN", "program": "our DFT code", "energy_above_hull_meV_per_atom": 8, "magnetic_order": "none"}, "notes_on_the_results": {"notes": ["The highest energy at which Rb 4p holds most of the states is −9.64 eV, and the next band begins 7.30 eV above that.", "The rest of the states lies in shells that aren't named, such as most elements' outer s, or in no orbital, as between the atoms. At the conduction-band bottom it is so large that the named shells are a poor description. Most metals' empty p shells aren't projected on, so their neighbours' counts and shares take in part of that weight."]}, "run_times": {"this_property": ["Our DFT code, r²SCAN single point with density of states (12 atoms, 100 k-points, 1,089-point k-mesh for the density of states): 57 s on 16 vCPUs (Intel Xeon)."]}}